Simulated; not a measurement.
{"material": "amorphous Sb₃₉Ge₂₈Se₃₃", "nominal_atomic_percent": {"Ge": 28.0, "Sb": 39.0, "Se": 33.0}, "how_its_cells_were_made": "A learned potential (a NEP) cooled 6 melts of about 100 atoms (starting temperature 1200 K) at 0.7 K/ps, under 0.3 GPa, and another, PET-MAD, annealed them. VASP, in r²SCAN+rVV10 without spin, then relaxed each glass's atoms and volume at 0 K. The melts were cooled under a load, which was chosen to bring six trial glasses near their measured densities. So fast a quench leaves more disorder than a real glass has, and the composition may really crystallise or unmix.", "cell": "Number 5 of 6. One cell's values scatter about the glass's.", "atoms_in_the_cell": {"Ge": 27, "Sb": 38, "Se": 32}, "structure": {"method": "A learned potential's quench, last relaxed in r²SCAN+rVV10 by our DFT code.", "cubic_cell_side_angstrom": 13.995, "positions_angstrom": {"Ge": [[0.07, 1.41, 10.74], [3.41, 13.35, 4.09], [2.5, 0.43, 10.62], [7.16, 13.0, 2.96], [9.69, 3.98, 11.94], [11.32, 10.82, 0.02], [13.49, 1.26, 7.3], [0.07, 0.79, 0.49], [5.9, 9.94, 13.9], [9.68, 8.72, 9.52], [13.56, 0.61, 3.88], [9.92, 7.02, 0.8], [10.42, 6.88, 6.08], [3.61, 3.11, 12.96], [3.12, 5.66, 1.98], [0.96, 5.85, 13.16], [0.07, 3.77, 9.88], [3.02, 10.93, 12.28], [8.56, 5.22, 13.79], [3.76, 4.44, 10.86], [8.62, 1.79, 11.74], [11.79, 3.66, 13.15], [2.11, 4.9, 9.13], [6.76, 6.33, 7.29], [9.12, 6.72, 8.19], [12.09, 9.47, 9.31], [8.92, 8.85, 2.28]], "Sb": [[9.25, 11.06, 6.31], [10.37, 4.67, 9.38], [5.89, 12.8, 6.66], [1.9, 7.75, 9.42], [5.09, 4.16, 0.94], [0.91, 9.2, 11.94], [5.64, 13.16, 12.97], [2.27, 6.46, 5.68], [6.22, 2.7, 4.7], [0.7, 4.46, 2.15], [5.12, 11.26, 3.43], [6.18, 13.38, 9.5], [0.13, 8.36, 0.65], [13.67, 11.15, 1.42], [10.41, 4.32, 5.27], [3.81, 0.89, 6.37], [9.19, 11.51, 1.74], [7.92, 0.34, 5.24], [11.52, 3.55, 1.94], [12.75, 8.26, 5.65], [9.19, 2.66, 7.66], [2.86, 8.33, 1.64], [11.23, 8.31, 12.9], [8.62, 8.57, 4.95], [8.92, 0.28, 9.55], [6.36, 4.82, 10.75], [1.46, 13.33, 7.09], [13.4, 11.43, 10.89], [5.82, 8.15, 5.43], [6.55, 0.84, 1.11], [8.61, 3.31, 1.73], [12.84, 5.53, 11.49], [5.12, 9.61, 7.9], [4.51, 1.74, 9.22], [6.46, 3.59, 7.48], [11.79, 9.34, 3.15], [6.19, 6.23, 13.25], [1.62, 2.44, 4.03]], "Se": [[7.76, 11.28, 13.31], [8.35, 10.54, 8.78], [13.31, 7.4, 8.75], [8.96, 0.81, 13.96], [3.03, 6.48, 12.07], [11.84, 10.44, 7.02], [6.35, 8.53, 1.76], [12.54, 0.26, 9.26], [3.12, 1.04, 2.39], [12.4, 1.36, 12.6], [11.52, 6.18, 2.32], [4.04, 5.33, 4.16], [10.85, 11.64, 3.96], [11.91, 0.73, 5.6], [2.75, 4.0, 7.07], [11.07, 12.0, 11.96], [0.61, 12.6, 13.35], [2.56, 9.59, 7.42], [1.3, 3.42, 13.46], [4.27, 11.58, 0.83], [3.21, 0.67, 12.97], [12.99, 3.57, 7.7], [6.3, 2.33, 11.85], [2.5, 8.88, 4.09], [4.98, 9.38, 11.82], [2.72, 12.09, 10.09], [0.92, 12.58, 4.53], [8.89, 8.23, 11.7], [0.07, 5.63, 4.57], [12.15, 0.15, 2.01], [8.09, 4.71, 4.1], [5.25, 7.13, 9.02]]}}, "density": {"method": "The volume that VASP's r²SCAN+rVV10 gave after the learned potential's quench.", "known_error": "It was about 4% under the measured density in 32 chalcogenide glasses and films.", "g_per_cm3": 5.52}, "thermal_conductivity": {"method": "Calculated by the harmonic theory of Allen and Feldman, in r²SCAN+rVV10 without spin, by our plane-wave PAW DFT code. That relaxed the cell's atoms again at its volume, to 0.003 eV/Å, and found its force constants by perturbation theory, at 300 eV and Γ. They were interpolated to 4×4×4 wavevectors. The long-ranged forces of the Born charges are left out in this cell, where the filled and empty levels at that k-point, which may be a defect's, lie within 0.5 eV, and the levels there are smeared by 0.05 eV. A mode's diffusivity sums its couplings to the others by the heat flux, and we gave that sum's delta function a Gaussian's standard deviation of 0.38 meV, which is four spacings of the lower half of the modes. The modes have Bose–Einstein statistics, and the structure is frozen at every temperature. Anharmonicity, the long free paths of sound waves, any electrons' heat and a film's interfaces are left out.", "known_error": "It usually reads low, and it failed its check on changes. For about 35 chalcogenide glasses and films at room temperature, it gave a median of about 0.75 of the measured value, and 0.6 to 1.15 for eight in ten. Most bulk selenides read about 0.7, as did Ge₂Sb₂Te₅, the best-measured film, while one laboratory's films and two Te-rich glasses mostly read high. It followed the changes among bulk Ge–Ga–Se glasses, but among like tellurides it did worse than assuming none. Other temperatures are unchecked, and many such glasses soften or crystallise below 600 K.", "at_300_k_w_per_m_k": 0.185, "along_x_y_and_z_at_300_k_w_per_m_k": [0.169, 0.169, 0.216], "by_temperature_w_per_m_k": {"100 K": 0.169, "150 K": 0.178, "200 K": 0.182, "250 K": 0.184, "300 K": 0.185, "400 K": 0.186, "500 K": 0.186, "600 K": 0.186}}, "run_times": ["r²SCAN+rVV10 relaxation, perturbation theory and Allen–Feldman sums in our DFT code (97 atoms): 858 s on 16 vCPUs (AMD EPYC)."]}